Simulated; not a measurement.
{"formula": "NbMnAs2", "space_group": "Pnma", "property": "orbital make-up of the electronic states", "method": {"name": "r²SCAN, with Löwdin's projections of the states", "program": "our DFT code", "known_error": "In our tests on 61 crystals, our DFT code and VASP agreed within 0.05 eV on a centre and 1 point on a share nine times in ten, but another choice of orbitals often changes a share by 10 to 60% of itself, and typically moves a centre by 0.1 eV, or by 0.3 for an early metal's d and 0.7 for a metal's p."}, "notes": ["Our DFT code projects the states on free atoms' orbitals, made orthogonal by Löwdin's method, and our own script averages over energy, so counts and shares are approximate.", "A shell's centre is the mean energy of the middle 80% of its filled states, over all its element's atoms, and its marks are the means around their 10% and 90% points. Its count includes its share of the bonds, so a formally empty shell has one too.", "Energies are from the Fermi level, and states are counted down to −12 eV, or −17 for Nb 4d, As 4s and As 4p. A shell may have gaps between its marks, so its centre is a mean and needn't be a level. Weight in a distant band can pull a mark far out, and the centre too.", "Densities of states are of both spins, and are converged to about 5%, except beside narrow peaks and in dips. Those at the Fermi level are averaged over about 0.1 eV, so beside a steep edge they take in its tail.", "The rest of the states lies in shells that aren't named, such as most elements' outer s, or in no orbital, as between the atoms. Most metals' empty p shells aren't projected on, so their neighbours' counts and shares take in part of that weight.", "The remaining notes are on the crystal's structure and ground state.", "r²SCAN can give a metal moments that are too large, or that the real one lacks, and can choose the wrong order."], "values": {"filled_shells": {"Nb 4d": {"electrons_per_atom": 4.4, "centre_eV": -3.09, "lower_mark_eV": null, "upper_mark_eV": -0.8}, "Mn 3d": {"electrons_per_atom": 5.6, "centre_eV": -3.22, "lower_mark_eV": -5.0, "upper_mark_eV": -1.3}, "As 4s": {"electrons_per_atom": 1.6, "centre_eV": -11.93, "lower_mark_eV": -13.1, "upper_mark_eV": -8.6}, "As 4p": {"electrons_per_atom": 3.7, "centre_eV": -4.09, "lower_mark_eV": -6.3, "upper_mark_eV": -1.6}}, "states_at_the_fermi_level_per_eV_per_atom": 0.26, "mean_states_per_eV_per_atom_in_ranges_from_the_fermi_level": {"−1.5 to 0 eV": 0.4, "−0.3 to 0 eV": 0.25, "0 to 0.3 eV": 0.54, "0 to 1.5 eV": 0.67}, "shares_at_the_fermi_level_percent": {"Nb 4d": 38, "Mn 3d": 37, "As 4p": 17, "As 4s": 2, "the rest": 6}, "states_at_the_fermi_level_per_eV_per_atom_of_its_element": {"Nb 4d": 0.39, "Mn 3d": 0.38, "As 4s": 0.012, "As 4p": 0.087}}, "structure": {"cell": {"a": 5.952, "b": 3.526, "c": 12.722}, "sites": [["Nb", "4c", -0.0099, 0.25, 0.1689], ["Mn", "4c", 0.0125, 0.25, 0.4083], ["As", "4c", 0.1764, 0.25, 0.6976], ["As", "4c", 0.1996, 0.25, 0.9627]], "relaxed_in": "r²SCAN", "starting_structure": "a calculated one from the Alexandria database"}, "ground_state": {"method": "r²SCAN", "program": "our DFT code", "energy_above_hull_meV_per_atom": 62, "magnetic_order": "antiferromagnetic"}, "notes_on_the_results": {"notes": ["Part of Nb 4d lies far down, among the s bands, which pull its lower mark down to −8.0 eV, so that isn't given as a value.", "Within 1.5 eV of the Fermi level the density of states, per eV and atom and averaged over about 0.1 eV, is highest (0.84) at +1.25 eV. Within 1.5 eV of the Fermi level it is lowest (0.24) at −0.05 eV."]}, "run_times": {"this_property": ["Our DFT code, r²SCAN single point with density of states (16 atoms, 180 k-points, 1,254-point k-mesh for the density of states, spin-polarised): 2.9 min on 16 vCPUs (AMD EPYC)."]}}